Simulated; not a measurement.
{"material": "Cd(0001) on TiO₂(110) (rutile structure)", "family": "metal films on oxides and halides", "design": {"metal": "Cd(0001)", "substrate": "TiO2(110)"}, "interface": "Cd(0001) on TiO₂(110) (rutile structure)", "metal_structure": "hcp", "model": "A clean film on a clean face, at 0 K. It is strained to a common cell with at least six of its atoms to a layer, and never to a smaller one or a multiple of that, even where the two lattices match, so it usually meets the face at many different sites. The work of adhesion is the work to part them, or twice the metal's surface energy if that is less. The contact angle follows from it by the Young–Dupré equation.", "method": "r²SCAN+rVV10 with PAW, in the DFT code. The film was then moved to slabs of six and of seven layers, relaxed beforehand in the face's smallest cell. The work to part is the mean on those two, and the DFT structure and the distances are on seven layers. The ceramic's surface energy is the mean for slabs of six and of seven layers, which give 0.87 and 0.96 J/m², by r²SCAN+rVV10, with its own PAW datasets and a smooth cutoff centred on 540 eV. Those two had every atom free, 0.05 eV of smearing and a dipole correction. Each material's crystal, the ceramic's surface energy, the metal's and an insulator's band edges were calculated once beforehand, and aren't among this design's timed runs. The crystals and edges are from the DFT code, and a surface energy whose method isn't given above is from the DFT code.", "check_against_measurements": {"summary": "The work of adhesion was compared with published wetting, mostly read at second hand (Harding 1970, Ogino 1973, Li 1992, Gladkikh 2015, and others). Nearly all is of liquid drops, whose works were divided by 0.78, the median ratio of the liquids' measured tensions to the calculated surface energies. On 46 pairs, changes were 0.73 J/m² off, against 0.84 for predicting none, but changes of substrate alone were no better than predicting none, and Fe, Co and Ni on silica came out about 1 J/m² too low. So the least change is supported only for a change of metal. A single contact angle, fitted to all pairs, does better, at 0.60. Pairs that reacted in the laboratory were left out, though some are allowed here, such as Ti on MgO. The angle was not scored, and the height and the barrier are unchecked. Three pairs that were found later, on Y₂O₃ and BaTiO₃, were missed by 0.4 to 0.6 J/m², and leave those figures nearly as they are. Only 16 of the listed crystals were compared, so the rest are unchecked, as are films of Sb, Bi and compounds.", "properties": {"work of adhesion": {"bar": "missed, with an error in a change of 0.73 J/m² where at most 0.45 was allowed, and 73% of signs right where 80% were needed", "least_change_taken_as_resolved": "0.8 J/m²"}}, "failed": {"a work of adhesion's change between two substrates": "an error in a change of 0.68 J/m², against a bar of 0.45 and 0.60 for predicting no change"}}, "warnings": ["There is no Hubbard U, and no spin unless the metal is a magnet, so electrons that pass to the oxide's cations are poorly described."], "caution": "Some of these results are doubtful; see the notes after them.", "work_of_adhesion_J_per_m2": 0.59, "work_to_part_J_per_m2": 0.59, "work_to_part_before_sides_relax_J_per_m2": null, "work_to_part_by_PET_MAD_J_per_m2": null, "given_back_as_sides_relax_J_per_m2": null, "contact_angle_degrees": 73, "metal_surface_energy_J_per_m2": 0.46, "ceramic_surface_energy_mean_of_both_faces_J_per_m2": 0.91, "first_layer_above_highest_ceramic_atom_angstrom": 2.31, "first_layer_to_nearest_ceramic_atom": {"Cd–O": {"least_angstrom": 2.35, "mean_angstrom": 2.99, "film_atoms": 15, "film_atoms_near_the_least": 6, "near_means_within_angstrom": 0.35}, "Cd–Ti": {"least_angstrom": 3.52, "mean_angstrom": 3.85, "film_atoms": 15, "film_atoms_near_the_least": 6, "near_means_within_angstrom": 0.35}}, "in_the_top_angstrom_of_a_cell_of_the_bare_face": "1 O", "area_angstrom2": 114.8, "film_principal_strains": [0.0532, -0.048], "angle_as_laid_between_film_shortest_in_plane_bond_and_face_shortest_repeat_degrees": 17.4, "k_mesh": [3, 2, 1], "electron_barrier_with_HSE06_edges_eV": null, "ceramic_HSE06_gap_on_its_mesh_eV": 3.39, "barrier_range_over_the_middle_atoms_eV": null, "barrier_definition": "The bulk's HSE06 conduction edge, lined up on the electrostatic potential at the slab's middle atoms, less the slab's r²SCAN+rVV10 Fermi level. The range is the span of those atoms' line-ups. That span is between single sites of a thin, relaxed slab, and isn't the mean's error. In 173 test designs the innermost atoms alone moved the mean by at most about 0.25 eV.", "bulk_HSE06_and_r2SCAN_edges_seconds_on_16_CPUs": 7, "structure_relaxed_by_PET_MAD": {"cell_angstrom": [[-6.482, 5.904, 0.0], [-6.482, -11.807, 0.0], [0.0, 0.0, 31.103]], "elements": ["O", "O", "O", "O", "O", "O", "Ti", "Ti", "Ti", "Ti", "Ti", "Ti", "Ti", "Ti", "Ti", "Ti", "Ti", "Ti", "O", "O", "O", "O", "O", "O", "O", "O", "O", "O", "O", "O", "O", "O", "O", "O", "O", "O", "O", "O", "O", "O", "O", "O", "Ti", "Ti", "Ti", "Ti", "Ti", "Ti", "Ti", "Ti", "Ti", "Ti", "Ti", "Ti", "O", "O", "O", "O", "O", "O", "O", "O", "O", "O", "O", "O", "O", "O", "O", "O", "O", "O", "O", "O", "O", "O", "O", "O", "Ti", "Ti", "Ti", "Ti", "Ti", "Ti", "Ti", "Ti", "Ti", "Ti", "Ti", "Ti", "O", "O", "O", "O", "O", "O", "O", "O", "O", "O", "O", "O", "O", "O", "O", "O", "O", "O", "Cd", "Cd", "Cd", "Cd", "Cd", "Cd", "Cd", "Cd", "Cd", "Cd", "Cd", "Cd", "Cd", "Cd", "Cd", "Cd", "Cd", "Cd", "Cd", "Cd", "Cd", "Cd", "Cd", "Cd", "Cd", "Cd", "Cd", "Cd", "Cd", "Cd", "Cd", "Cd", "Cd", "Cd", "Cd", "Cd", "Cd", "Cd", "Cd", "Cd", "Cd", "Cd", "Cd", "Cd", "Cd", "Cd", "Cd", "Cd", "Cd", "Cd", "Cd", "Cd", "Cd", "Cd", "Cd", "Cd", "Cd", "Cd", "Cd", "Cd"], "positions_angstrom": [[-9.721, -8.846, 5.5], [-9.721, -5.894, 5.5], [-9.721, -2.942, 5.5], [-3.239, 0.01, 5.5], [-3.239, -5.894, 5.5], [-3.239, -2.942, 5.5], [-6.48, -8.854, 6.844], [-6.48, -5.902, 6.844], [-6.48, -2.95, 6.844], [-12.962, -5.902, 6.844], [-6.48, 0.002, 6.844], [-6.48, 2.954, 6.844], [-9.721, -7.364, 6.58], [-9.721, -4.412, 6.58], [-9.721, -1.46, 6.58], [-3.239, 1.492, 6.58], [-3.239, -4.412, 6.58], [-3.239, -1.46, 6.58], [-5.279, 4.436, 6.556], [-11.76, -4.42, 6.556], [-5.279, -7.372, 6.556], [-5.279, 1.484, 6.556], [-5.279, -4.42, 6.556], [-5.279, -1.468, 6.556], [-7.681, -7.371, 6.554], [-7.681, -4.42, 6.554], [-7.681, -1.468, 6.554], [-7.681, -10.323, 6.554], [-7.681, 1.484, 6.554], [-1.199, -1.468, 6.554], [-9.721, -8.854, 8.021], [-9.721, -5.902, 8.021], [-9.721, -2.95, 8.021], [-3.239, 0.001, 8.021], [-9.721, 0.001, 8.021], [-3.239, -2.95, 8.021], [-6.482, -8.854, 8.69], [-6.482, -5.902, 8.69], [-6.482, -2.95, 8.69], [-6.482, -11.806, 8.69], [-6.482, 0.002, 8.69], [-6.482, 2.953, 8.69], [-3.241, 2.952, 9.963], [-9.723, -5.904, 9.963], [-9.723, -2.952, 9.963], [-3.241, -0.0, 9.963], [-3.241, -5.904, 9.963], [-3.241, -2.952, 9.963], [-6.482, -7.38, 9.963], [-6.482, -4.428, 9.963], [-6.482, -1.476, 9.963], [-6.482, -10.331, 9.963], [-6.482, 1.476, 9.963], [-6.482, 4.428, 9.963], [-8.454, -7.38, 9.963], [-8.454, -4.428, 9.963], [-8.454, -1.476, 9.963], [-1.972, 1.476, 9.963], [-8.454, 1.476, 9.963], [-1.972, -1.476, 9.963], [-10.991, -7.38, 9.963], [-10.991, -4.428, 9.963], [-4.509, -7.38, 9.963], [-4.509, 1.476, 9.963], [-4.509, -4.428, 9.963], [-4.509, -1.476, 9.963], [-6.483, -8.857, 11.278], [-6.479, -5.901, 11.278], [-6.475, -2.95, 11.281], [-6.487, -11.808, 11.281], [-6.479, -0.0, 11.282], [-6.481, 2.954, 11.283], [-3.242, 2.942, 12.0], [-9.733, -5.906, 12.002], [-9.715, -2.963, 11.992], [-3.232, -0.005, 12.028], [-9.725, -0.004, 12.007], [-3.254, -2.964, 12.011], [-6.479, -8.846, 13.102], [-6.484, -5.897, 13.101], [-6.474, -2.941, 13.105], [-6.49, -11.801, 13.104], [-6.482, 0.01, 13.105], [-6.479, 2.959, 13.105], [-9.726, -7.304, 13.379], [-9.722, -4.362, 13.281], [-9.72, -1.413, 13.372], [-3.234, 1.554, 13.293], [-3.25, -4.364, 13.286], [-3.24, -1.402, 13.416], [-5.266, 4.44, 13.437], [-11.747, -4.431, 13.422], [-5.268, -7.377, 13.42], [-5.263, 1.483, 13.433], [-5.264, -4.426, 13.442], [-5.263, -1.472, 13.448], [-7.696, -7.374, 13.418], [-7.698, -4.418, 13.424], [-7.697, -1.479, 13.434], [-7.7, -10.325, 13.443], [-7.7, 1.476, 13.427], [-1.218, -1.475, 13.447], [-9.711, -8.829, 14.541], [-9.675, -5.883, 14.551], [-9.767, -2.956, 14.536], [-3.262, 0.025, 14.571], [-3.248, -5.916, 14.552], [-3.216, -2.964, 14.555], [-1.492, -1.044, 17.319], [-3.845, 0.679, 16.685], [-4.872, -1.927, 17.292], [-5.708, -4.638, 17.117], [-6.46, -7.384, 17.122], [-7.178, -10.141, 17.12], [-5.889, 2.784, 17.238], [-6.983, 0.144, 17.237], [-7.859, -2.646, 17.152], [-8.626, -5.474, 16.64], [-9.438, -8.335, 16.791], [-2.504, -3.624, 16.63], [-9.908, -0.51, 16.8], [-10.753, -3.358, 16.628], [-11.495, -6.209, 17.177], [-2.019, 0.389, 20.033], [-4.144, 2.353, 19.919], [-5.058, -0.38, 20.034], [-5.961, -3.151, 20.065], [-6.814, -5.906, 19.997], [-7.634, -8.673, 19.931], [-6.31, 4.323, 20.079], [-7.229, 1.58, 20.03], [-8.133, -1.17, 20.001], [-8.974, -3.939, 19.842], [-9.768, -6.699, 19.836], [-2.9, -2.37, 19.859], [-3.78, -5.099, 19.846], [-4.63, -7.859, 19.885], [-11.93, -4.717, 20.024], [-1.636, -1.145, 22.817], [-3.796, 0.823, 22.817], [-4.661, -1.932, 22.817], [-5.525, -4.687, 22.817], [-6.389, -7.442, 22.817], [-7.253, -10.197, 22.817], [-5.957, 2.791, 22.817], [-6.821, 0.036, 22.817], [-7.686, -2.719, 22.817], [-8.55, -5.474, 22.817], [-9.414, -8.229, 22.817], [-2.5, -3.9, 22.817], [-9.846, -0.751, 22.817], [-10.71, -3.506, 22.817], [-11.575, -6.261, 22.817], [-2.068, 0.43, 25.602], [-4.228, 2.398, 25.602], [-5.093, -0.358, 25.602], [-5.957, -3.113, 25.602], [-6.821, -5.868, 25.602], [-7.686, -8.623, 25.602], [-6.389, 4.365, 25.602], [-7.253, 1.61, 25.602], [-8.118, -1.145, 25.602], [-8.982, -3.9, 25.602], [-9.846, -6.655, 25.602], [-2.932, -2.326, 25.602], [-3.796, -5.08, 25.602], [-4.661, -7.836, 25.602], [-12.007, -4.687, 25.602]]}, "structure_relaxed_by_DFT": {"cell_angstrom": [[-6.482, 5.904, 0.0], [-6.482, -11.807, 0.0], [0.0, 0.0, 43.79]], "elements": ["O", "O", "O", "O", "O", "O", "Ti", "Ti", "Ti", "Ti", "Ti", "Ti", "Ti", "Ti", "Ti", "Ti", "Ti", "Ti", "O", "O", "O", "O", "O", "O", "O", "O", "O", "O", "O", "O", "O", "O", "O", "O", "O", "O", "O", "O", "O", "O", "O", "O", "Ti", "Ti", "Ti", "Ti", "Ti", "Ti", "Ti", "Ti", "Ti", "Ti", "Ti", "Ti", "O", "O", "O", "O", "O", "O", "O", "O", "O", "O", "O", "O", "O", "O", "O", "O", "O", "O", "O", "O", "O", "O", "O", "O", "Ti", "Ti", "Ti", "Ti", "Ti", "Ti", "Ti", "Ti", "Ti", "Ti", "Ti", "Ti", "O", "O", "O", "O", "O", "O", "O", "O", "O", "O", "O", "O", "O", "O", "O", "O", "O", "O", "O", "O", "O", "O", "O", "O", "Ti", "Ti", "Ti", "Ti", "Ti", "Ti", "Ti", "Ti", "Ti", "Ti", "Ti", "Ti", "O", "O", "O", "O", "O", "O", "O", "O", "O", "O", "O", "O", "O", "O", "O", "O", "O", "O", "O", "O", "O", "O", "O", "O", "Ti", "Ti", "Ti", "Ti", "Ti", "Ti", "Ti", "Ti", "Ti", "Ti", "Ti", "Ti", "O", "O", "O", "O", "O", "O", "O", "O", "O", "O", "O", "O", "O", "O", "O", "O", "O", "O", "O", "O", "O", "O", "O", "O", "Ti", "Ti", "Ti", "Ti", "Ti", "Ti", "Ti", "Ti", "Ti", "Ti", "Ti", "Ti", "O", "O", "O", "O", "O", "O", "O", "O", "O", "O", "O", "O", "O", "O", "O", "O", "O", "O", "O", "O", "O", "O", "O", "O", "Ti", "Ti", "Ti", "Ti", "Ti", "Ti", "Ti", "Ti", "Ti", "Ti", "Ti", "Ti", "O", "O", "O", "O", "O", "O", "O", "O", "O", "O", "O", "O", "O", "O", "O", "O", "O", "O", "Cd", "Cd", "Cd", "Cd", "Cd", "Cd", "Cd", "Cd", "Cd", "Cd", "Cd", "Cd", "Cd", "Cd", "Cd", "Cd", "Cd", "Cd", "Cd", "Cd", "Cd", "Cd", "Cd", "Cd", "Cd", "Cd", "Cd", "Cd", "Cd", "Cd", "Cd", "Cd", "Cd", "Cd", "Cd", "Cd", "Cd", "Cd", "Cd", "Cd", "Cd", "Cd", "Cd", "Cd", "Cd", "Cd", "Cd", "Cd", "Cd", "Cd", "Cd", "Cd", "Cd", "Cd", "Cd", "Cd", "Cd", "Cd", "Cd", "Cd"], "positions_angstrom": [[-9.698, -8.892, 5.484], [-9.698, -5.939, 5.483], [-9.698, -2.987, 5.483], [-3.216, -0.036, 5.485], [-9.698, -0.035, 5.484], [-9.698, 2.917, 5.485], [-6.457, -8.891, 6.975], [-6.457, -5.939, 6.975], [-6.457, -2.987, 6.975], [0.025, -0.036, 6.975], [-6.457, -0.036, 6.975], [-6.457, 2.916, 6.975], [-9.698, -7.415, 6.547], [-9.698, -4.463, 6.546], [-9.698, -1.511, 6.546], [-3.216, 1.44, 6.548], [-9.698, 1.441, 6.548], [-9.698, 4.392, 6.548], [-11.718, -7.415, 6.636], [-11.718, -4.463, 6.636], [-11.718, -1.512, 6.636], [-5.237, 1.44, 6.637], [-11.719, 1.44, 6.637], [-11.719, 4.392, 6.637], [-7.676, -7.415, 6.636], [-7.677, -4.463, 6.636], [-7.677, -1.512, 6.636], [-1.195, 1.44, 6.637], [-7.676, 1.44, 6.637], [-7.676, 4.392, 6.637], [-9.698, -8.891, 8.033], [-9.698, -5.94, 8.032], [-9.698, -2.988, 8.031], [-3.216, -0.036, 8.033], [-9.698, -0.036, 8.032], [-9.698, 2.916, 8.033], [-6.457, -8.89, 21.79], [-6.453, -5.938, 21.79], [-6.452, -2.984, 21.791], [0.025, -0.036, 21.792], [-6.454, -0.032, 21.794], [-6.455, 2.916, 21.794], [-9.695, -8.89, 23.08], [-9.696, -5.939, 23.09], [-9.694, -2.984, 23.085], [-3.212, -0.035, 23.144], [-9.696, -0.032, 23.077], [-9.697, 2.919, 23.143], [-6.454, -7.414, 22.956], [-6.456, -4.462, 22.956], [-6.454, -1.51, 22.959], [0.029, 1.441, 22.956], [-6.455, 1.442, 22.963], [-6.455, 4.393, 22.96], [-8.408, -7.414, 23.079], [-8.406, -4.463, 23.075], [-8.406, -1.508, 23.078], [-1.927, 1.44, 23.083], [-8.408, 1.444, 23.088], [-8.409, 4.392, 23.088], [-10.985, -7.416, 23.079], [-10.985, -4.461, 23.076], [-10.983, -1.511, 23.078], [-4.501, 1.439, 23.09], [-10.983, 1.443, 23.082], [-10.982, 4.395, 23.088], [-6.457, -8.891, 24.35], [-6.452, -5.936, 24.35], [-6.45, -2.986, 24.354], [0.023, -0.034, 24.355], [-6.452, -0.036, 24.358], [-6.457, 2.92, 24.359], [-9.692, -8.892, 25.054], [-9.703, -5.938, 25.041], [-9.687, -2.987, 25.039], [-3.204, -0.038, 25.071], [-9.698, -0.034, 25.051], [-9.705, 2.92, 25.068], [-6.454, -8.886, 26.138], [-6.453, -5.938, 26.138], [-6.45, -2.984, 26.142], [0.024, -0.033, 26.143], [-6.45, -0.032, 26.146], [-6.457, 2.919, 26.147], [-9.697, -7.394, 26.408], [-9.695, -4.452, 26.388], [-9.692, -1.509, 26.398], [-3.207, 1.475, 26.406], [-9.7, 1.431, 26.405], [-9.695, 4.405, 26.484], [-11.711, -7.405, 26.485], [-11.712, -4.464, 26.473], [-11.713, -1.513, 26.472], [-5.229, 1.449, 26.485], [-11.711, 1.442, 26.497], [-11.709, 4.394, 26.503], [-7.677, -7.408, 26.474], [-7.677, -4.456, 26.474], [-7.678, -1.514, 26.483], [-1.197, 1.445, 26.5], [-7.679, 1.439, 26.483], [-7.68, 4.396, 26.504], [-9.685, -8.868, 27.584], [-9.664, -5.922, 27.581], [-9.723, -2.995, 27.578], [-3.231, -0.012, 27.611], [-9.702, -0.05, 27.579], [-9.678, 2.898, 27.608], [-3.214, -8.89, 18.551], [-3.214, -5.938, 18.553], [-3.214, -2.987, 18.555], [3.268, -0.036, 18.552], [-3.214, -0.034, 18.554], [-3.214, 2.916, 18.552], [-6.456, -8.892, 19.741], [-6.454, -5.939, 19.741], [-6.456, -2.987, 19.742], [0.027, -0.037, 19.742], [-6.456, -0.036, 19.744], [-6.454, 2.916, 19.744], [-3.216, -7.427, 19.792], [-3.214, -4.467, 19.806], [-3.214, -1.528, 19.847], [3.267, 1.424, 19.812], [-3.215, 1.412, 19.809], [-3.213, 4.373, 19.794], [-5.196, -7.415, 19.82], [-5.197, -4.463, 19.82], [-5.197, -1.511, 19.822], [1.285, 1.441, 19.82], [-5.197, 1.441, 19.822], [-5.196, 4.392, 19.82], [-7.714, -7.415, 19.82], [-7.714, -4.463, 19.82], [-7.714, -1.51, 19.821], [-1.232, 1.441, 19.821], [-7.714, 1.44, 19.822], [-7.713, 4.392, 19.823], [-3.213, -8.89, 21.104], [-3.214, -5.937, 21.108], [-3.215, -2.986, 21.108], [3.266, -0.033, 21.104], [-3.214, -0.034, 21.108], [-3.214, 2.918, 21.109], [0.026, -8.89, 15.29], [0.026, -5.939, 15.29], [0.026, -2.987, 15.29], [6.508, -0.035, 15.289], [0.026, -0.035, 15.29], [0.026, 2.916, 15.289], [-3.216, -8.891, 16.495], [-3.216, -5.938, 16.494], [-3.214, -2.985, 16.514], [3.268, -0.035, 16.495], [-3.216, -0.037, 16.514], [-3.214, 2.915, 16.496], [0.023, -7.414, 16.56], [0.026, -4.463, 16.56], [0.028, -1.511, 16.56], [6.508, 1.441, 16.559], [0.026, 1.44, 16.559], [0.026, 4.393, 16.559], [-1.938, -7.414, 16.563], [-1.938, -4.463, 16.564], [-1.938, -1.511, 16.566], [4.544, 1.441, 16.563], [-1.938, 1.441, 16.564], [-1.938, 4.393, 16.563], [-4.492, -7.414, 16.563], [-4.492, -4.463, 16.565], [-4.492, -1.511, 16.566], [1.99, 1.441, 16.564], [-4.492, 1.441, 16.565], [-4.492, 4.393, 16.564], [0.026, -8.89, 17.832], [0.026, -5.939, 17.833], [0.026, -2.987, 17.833], [6.507, -0.035, 17.831], [0.026, -0.035, 17.832], [0.026, 2.917, 17.831], [3.266, -8.89, 12.033], [3.266, -5.941, 12.033], [3.266, -2.989, 12.031], [9.748, -0.035, 12.031], [3.266, -0.036, 12.03], [3.266, 2.916, 12.03], [0.025, -8.891, 13.373], [0.025, -5.939, 13.373], [0.026, -2.988, 13.373], [6.508, -0.036, 13.372], [0.026, -0.036, 13.373], [0.025, 2.916, 13.372], [3.266, -7.419, 13.24], [3.266, -4.474, 13.231], [3.267, -1.519, 13.224], [9.748, 1.442, 13.229], [3.266, 1.436, 13.228], [3.266, 4.39, 13.224], [1.284, -7.415, 13.303], [1.284, -4.463, 13.302], [1.285, -1.512, 13.301], [7.766, 1.44, 13.302], [1.285, 1.44, 13.301], [1.285, 4.392, 13.301], [-1.234, -7.415, 13.302], [-1.234, -4.463, 13.302], [-1.233, -1.512, 13.303], [5.248, 1.44, 13.301], [-1.233, 1.44, 13.302], [-1.234, 4.392, 13.301], [3.266, -8.89, 14.588], [3.266, -5.938, 14.588], [3.266, -2.986, 14.586], [9.748, -0.035, 14.586], [3.266, -0.034, 14.585], [3.266, 2.917, 14.585], [6.507, -8.891, 8.768], [6.507, -5.939, 8.768], [6.507, -2.988, 8.767], [12.989, -0.036, 8.768], [6.507, -0.036, 8.767], [6.507, 2.916, 8.768], [3.266, -8.891, 9.864], [3.266, -5.94, 9.864], [3.266, -2.988, 9.863], [9.747, -0.035, 9.863], [3.266, -0.036, 9.862], [3.266, 2.916, 9.862], [6.506, -7.415, 10.155], [6.506, -4.463, 10.155], [6.506, -1.511, 10.155], [12.988, 1.44, 10.156], [6.506, 1.44, 10.155], [6.506, 4.392, 10.155], [4.553, -7.415, 10.024], [4.553, -4.464, 10.024], [4.553, -1.512, 10.023], [11.035, 1.44, 10.024], [4.553, 1.44, 10.023], [4.553, 4.392, 10.024], [1.979, -7.415, 10.024], [1.979, -4.464, 10.024], [1.979, -1.512, 10.024], [8.461, 1.44, 10.024], [1.979, 1.44, 10.023], [1.979, 4.392, 10.023], [6.507, -8.891, 11.328], [6.507, -5.939, 11.327], [6.507, -2.987, 11.327], [12.989, -0.036, 11.328], [6.507, -0.036, 11.327], [6.507, 2.916, 11.327], [-1.557, -1.07, 30.088], [-3.874, 0.72, 29.786], [-4.826, -1.959, 30.098], [-5.687, -4.659, 29.96], [-6.452, -7.41, 29.948], [-7.208, -10.169, 29.958], [-5.951, 2.792, 30.05], [-6.922, 0.081, 30.039], [-7.816, -2.674, 29.953], [-8.618, -5.486, 29.724], [-9.445, -8.312, 29.874], [-2.509, -3.736, 29.778], [-9.917, -0.599, 29.859], [-10.764, -3.415, 29.71], [-11.549, -6.239, 29.984], [-2.045, 0.461, 32.758], [-4.197, 2.405, 32.715], [-5.094, -0.333, 32.781], [-5.991, -3.096, 32.821], [-6.833, -5.848, 32.792], [-7.658, -8.604, 32.744], [-6.353, 4.384, 32.829], [-7.258, 1.636, 32.801], [-8.15, -1.119, 32.765], [-8.998, -3.888, 32.63], [-9.813, -6.645, 32.654], [-2.922, -2.294, 32.701], [-3.802, -5.034, 32.632], [-4.655, -7.807, 32.678], [-11.97, -4.665, 32.78], [-1.642, -1.131, 35.503], [-3.802, 0.837, 35.503], [-4.666, -1.918, 35.503], [-5.531, -4.674, 35.503], [-6.395, -7.428, 35.503], [-7.259, -10.184, 35.503], [-5.963, 2.804, 35.503], [-6.827, 0.049, 35.503], [-7.691, -2.706, 35.503], [-8.556, -5.461, 35.503], [-9.42, -8.216, 35.503], [-2.506, -3.886, 35.503], [-9.852, -0.738, 35.503], [-10.716, -3.493, 35.503], [-11.58, -6.248, 35.503], [-2.074, 0.443, 38.289], [-4.234, 2.411, 38.289], [-5.099, -0.344, 38.289], [-5.963, -3.099, 38.289], [-6.827, -5.854, 38.289], [-7.691, -8.609, 38.289], [-6.395, 4.379, 38.289], [-7.259, 1.624, 38.289], [-8.123, -1.131, 38.289], [-8.988, -3.886, 38.289], [-9.852, -6.641, 38.289], [-2.938, -2.312, 38.289], [-3.802, -5.067, 38.289], [-4.666, -7.822, 38.289], [-12.012, -4.674, 38.289]]}, "notes_on_the_results": {"warnings": ["The energies of rutile's (110) slabs swing between odd and even numbers of layers. The work to part is 0.56 J/m² on six layers and 0.63 on seven, and thicker slabs weren't tried under this film."], "why_null": "work_to_part_before_sides_relax_J_per_m2, work_to_part_by_PET_MAD_J_per_m2 and given_back_as_sides_relax_J_per_m2 weren't calculated for the slabs that give the work to part. Values of electron_barrier_with_HSE06_edges_eV and barrier_range_over_the_middle_atoms_eV that aren't known to be sound are left out."}, "run_times": ["search of a film's placings with PET-MAD (168 atoms): 92 s on 16 vCPUs (Intel Xeon).", "r²SCAN+rVV10 relaxation of a slab, 5 runs (60 to 168 atoms): 92 to 943 s each on 16 vCPUs (AMD EPYC, Intel Xeon).", "r²SCAN+rVV10 relaxation of a joined cell, 2 runs (276 to 312 atoms): 568 to 786 s each on 32 vCPUs (AMD EPYC, Intel Xeon).", "r²SCAN+rVV10 relaxation of a bare slab, 4 runs (216 to 252 atoms): 97 to 388 s each on 32 vCPUs (AMD EPYC, Intel Xeon).", "r²SCAN+rVV10 relaxation of a bare film in the DFT code, 4 runs (60 atoms): 79 to 178 s each on 16 vCPUs (AMD EPYC)."]}